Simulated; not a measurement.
{"material": "amorphous SiO₂/largely crystalline HfO₂ with an oxide layer of 75% Th and 25% B", "family": "dipole layers between amorphous silica and largely crystalline hafnia", "design": {"dopant": "B", "codopant": "Th", "share": 75}, "added_cations_1e14_per_cm2": {"B": 1.81, "Th": 5.44}, "method": "Learned potentials made this structure. NEP89 quenched the two films, and PET-MAD relaxed them, and then, with every mass set to 25 u, melted the middle of the stack at 5000 K, held it at 3200 K for 4.5 ps, cooled it to 1400 K in 9 ps and then to 100 K, and relaxed it. r²SCAN at 500 eV (PAW, Γ point, dipole correction) then relaxed it for up to 12 steps, towards 0.12 eV/Å. Atoms tagged 0 stayed where the potentials put them, and those tagged 2 moved as one body. The undoped stacks' and crystalline oxides' values were calculated beforehand in the DFT code, with the same PAW files. A threshold shift is the vacuum step of a blank, which is the same stack with a layer of HfO₂, less this stack's.", "check_against_measurements": "This method missed its check: for six elements, differences between mean shifts were 0.32 V off, where 0.25 was allowed and predicting no change gives 0.44. That supports a large change's direction, and not its size. The other quantities are unchecked. No measured shift was compared for B. No measured shift was compared for Th.", "limits": "There is no silicon channel, gate metal or fixed charge, and the layer was put at the interface by hand. The potentials have no explicit long-range electrostatics. PET-MAD's energies favour large dipoles more than r²SCAN's do, so it probably exaggerates differences between layers. The slab's free faces can set its gap. The melt's height is fixed by an assumed volume for each oxide, which the added thickness mostly repeats.", "note": "This is one small glass. Its step scatters from glass to glass by 0.6 to 1.2 V, depending on the layer, so only the mean of many is a prediction. A state's shares are as the DFT code divides it among the atoms, and another division would give other shares.", "zero_of_the_shifts": "The blank only adds HfO₂ to HfO₂, which should shift nothing, yet its vacuum step lies 0.26 ± 0.05 V from that of the stack with no layer, for an unknown cause. So the zero of these shifts is unsure by about that much, and those from the blank were mostly more negative than the measured ones.", "threshold_shift_of_all_cells_V": {"mean": -0.376, "standard_error": 0.064, "cells": 128, "mean_from_the_stack_with_no_layer": -0.111}, "r2SCAN": {"vacuum_step_hafnia_less_silica_eV": 0.307, "slab_gap_eV": 4.423, "highest_filled_state_shares": {"Si": 0.0, "O": 0.95, "Hf": 0.05, "Th": 0.0, "B": 0.0}, "lowest_empty_state_shares": {"Si": 0.0, "O": 0.39, "Hf": 0.43, "Th": 0.18, "B": 0.0}, "threshold_shift_V": -0.704, "largest_force_left_eV_per_angstrom": 0.22, "dopants": {"B": {"effective_coordination_number": 2.99, "oxygen_bond_angstrom": 1.375, "share_of_its_oxygens_on_Si": 0.17, "share_of_its_oxygens_on_Hf": 0.67}, "Th": {"effective_coordination_number": 5.31, "oxygen_bond_angstrom": 2.347, "share_of_its_oxygens_on_Si": 0.23, "share_of_its_oxygens_on_Hf": 0.69}}, "Si_O_Si_bridges": 42, "oxygens_on_one_Si": 12, "O_O_bonds": 0}, "structure_from_the_learned_potentials": {"cell_angstrom": [10.5, 10.5, 31.0], "elements": "Si O O Si Si Si Si O O Si Si O Si O O O O O O Si O O Si O O O O Si O Si O Si O O O O O O Si O O O Si O Si O Si Si O Si O Si Si O O Si O O O O O O O Si O Si O O O O O O O O O O Hf O O O O O O Hf Hf O Hf Hf Hf Hf O Hf O O Hf Hf Hf O O O O O O Hf Hf O O O O O O O Hf O O Hf O O O O O Hf O Hf O O O O O O O Hf O Hf O Hf Hf O O O Hf O Hf Hf Th O O O O O O B B O O Th O Th O O Th Th O Th O O O", "tags": "11100111110010101000110110011010100010101011100001110010100110110111010111121121121111111211121121112122112111212211122121112212122112112111221111111111111111111111111", "positions_angstrom": [[8.796, 0.882, 16.765], [4.05, 4.118, 11.122], [3.632, 7.86, 11.725], [3.596, 3.694, 6.885], [5.059, 10.08, 8.705], [8.787, 4.506, 11.999], [0.505, 8.476, 13.687], [1.96, 5.816, 11.07], [10.289, 9.224, 12.415], [2.652, 6.672, 12.255], [6.963, 6.134, 8.472], [6.933, 4.547, 8.763], [6.658, 8.497, 13.936], [4.485, 0.013, 5.495], [5.339, 3.826, 13.618], [4.47, 0.942, 8.009], [1.807, 9.341, 10.703], [0.477, 1.61, 8.152], [4.698, 9.013, 7.557], [1.615, 8.083, 7.344], [6.799, 7.94, 12.412], [7.952, 3.543, 11.007], [4.222, 6.594, 6.838], [0.966, 1.024, 11.805], [7.571, 1.877, 16.269], [10.227, 4.294, 7.494], [6.672, 10.283, 8.872], [3.342, 9.351, 11.224], [10.391, 4.245, 11.682], [5.058, 1.201, 6.492], [5.969, 5.578, 11.803], [3.952, 9.093, 6.094], [9.983, 10.382, 9.977], [4.401, 7.62, 5.557], [2.312, 8.982, 6.135], [0.42, 6.954, 7.272], [3.66, 5.734, 13.122], [8.428, 6.353, 7.77], [4.201, 3.072, 9.905], [5.656, 6.439, 7.58], [10.303, 5.847, 9.592], [4.059, 3.789, 8.433], [2.565, 1.504, 11.882], [3.174, 1.885, 10.412], [7.156, 3.217, 9.65], [4.502, 2.638, 6.041], [7.608, 0.792, 7.973], [0.862, 3.185, 7.969], [8.03, 2.126, 8.844], [7.035, 6.71, 11.427], [0.796, 6.208, 16.712], [0.791, 4.896, 10.459], [9.959, 5.845, 8.011], [2.048, 3.235, 6.869], [8.507, 6.078, 11.71], [10.395, 0.1, 8.406], [6.896, 7.03, 9.838], [1.39, 3.783, 9.396], [3.802, 5.15, 6.237], [4.415, 9.7, 10.1], [3.384, 0.087, 12.331], [8.996, 0.065, 7.544], [0.622, 6.3, 19.611], [4.76, 4.726, 12.434], [0.916, 9.347, 8.145], [0.452, 10.082, 11.219], [5.732, 2.528, 9.99], [1.484, 7.307, 13.13], [6.688, 1.162, 6.657], [10.092, 7.746, 14.793], [2.917, 7.122, 7.753], [6.931, 4.683, 15.794], [3.722, 10.453, 21.505], [2.964, 9.952, 16.893], [7.076, 1.857, 20.831], [6.806, 0.343, 25.505], [7.189, 8.61, 17.234], [9.712, 2.653, 20.27], [8.736, 6.12, 23.865], [3.994, 2.051, 18.48], [8.478, 1.054, 18.396], [10.0, 4.079, 23.124], [7.653, 9.783, 13.873], [6.946, 3.031, 14.555], [4.682, 3.731, 19.5], [4.015, 2.679, 21.197], [3.007, 3.137, 16.837], [5.519, 6.538, 21.048], [0.267, 2.473, 22.173], [5.334, 5.92, 24.375], [10.254, 1.325, 16.301], [5.716, 2.385, 22.424], [4.261, 4.664, 17.749], [3.647, 9.511, 24.333], [6.973, 10.192, 20.649], [10.304, 5.994, 22.505], [7.673, 7.698, 23.159], [9.112, 5.156, 20.883], [5.599, 0.124, 19.267], [6.147, 1.139, 13.938], [6.718, 4.921, 25.349], [4.88, 2.206, 16.098], [0.438, 7.621, 23.629], [5.566, 9.962, 24.315], [2.342, 7.095, 20.432], [9.157, 7.598, 21.61], [7.48, 2.786, 23.415], [6.416, 6.081, 22.694], [5.923, 10.17, 16.638], [3.786, 7.44, 22.004], [2.058, 2.583, 23.25], [6.097, 4.189, 21.015], [2.81, 0.655, 23.078], [6.132, 7.99, 24.485], [9.008, 4.663, 18.423], [8.742, 6.828, 19.536], [2.634, 4.853, 15.776], [6.452, 0.375, 22.698], [4.692, 4.207, 23.352], [10.369, 4.026, 15.197], [3.58, 6.651, 24.877], [2.976, 4.137, 22.307], [6.44, 3.245, 18.579], [10.09, 0.674, 19.618], [8.615, 9.377, 23.776], [9.959, 0.911, 23.22], [7.709, 8.753, 19.208], [8.971, 2.507, 25.454], [3.175, 8.21, 19.129], [1.907, 5.746, 22.842], [4.527, 1.397, 23.901], [7.808, 3.68, 20.006], [8.435, 1.559, 13.816], [8.248, 1.036, 24.336], [2.296, 1.801, 15.566], [10.31, 9.339, 22.508], [8.373, 4.162, 24.55], [1.136, 0.922, 21.008], [6.449, 8.387, 21.557], [2.796, 7.19, 16.038], [2.53, 7.778, 23.633], [1.525, 9.71, 23.381], [5.968, 1.45, 17.636], [0.315, 4.321, 19.298], [3.128, 10.429, 19.434], [8.335, 4.211, 13.519], [3.777, 5.369, 20.512], [8.794, 7.198, 17.509], [0.8, 10.015, 18.591], [8.745, 9.786, 16.519], [1.524, 3.308, 18.158], [2.033, 6.038, 16.155], [7.426, 0.614, 13.833], [2.498, 2.525, 13.074], [7.144, 7.496, 15.159], [0.425, 2.189, 14.326], [5.646, 7.336, 17.439], [4.983, 6.034, 16.0], [1.216, 8.424, 21.226], [1.375, 9.595, 14.532], [4.066, 0.159, 15.046], [1.063, 8.766, 16.681], [9.062, 10.212, 20.944], [9.098, 5.739, 15.763], [1.323, 3.917, 21.038], [5.097, 8.797, 14.272], [6.91, 6.158, 19.666]]}, "structure_after_r2SCAN": {"cell_angstrom": [10.5, 10.5, 31.0], "elements": "Si O O Si Si Si Si O O Si Si O Si O O O O O O Si O O Si O O O O Si O Si O Si O O O O O O Si O O O Si O Si O Si Si O Si O Si Si O O Si O O O O O O O Si O Si O O O O O O O O O O Hf O O O O O O Hf Hf O Hf Hf Hf Hf O Hf O O Hf Hf Hf O O O O O O Hf Hf O O O O O O O Hf O O Hf O O O O O Hf O Hf O O O O O O O Hf O Hf O Hf Hf O O O Hf O Hf Hf Th O O O O O O B B O O Th O Th O O Th Th O Th O O O", "tags": "11100111110010101000110110011010100010101011100001110010100110110111010111121121121111111211121121112122112111212211122121112212122112112111221111111111111111111111111", "positions_angstrom": [[8.979, 1.256, 16.743], [4.124, 4.24, 11.035], [3.695, 7.916, 11.698], [3.596, 3.694, 6.885], [5.059, 10.08, 8.705], [8.85, 4.58, 11.956], [0.614, 8.571, 13.721], [1.998, 5.88, 11.039], [10.355, 9.254, 12.433], [2.703, 6.736, 12.222], [6.963, 6.134, 8.472], [6.933, 4.547, 8.763], [6.876, 8.645, 13.838], [4.485, 0.013, 5.495], [5.358, 3.822, 13.498], [4.47, 0.942, 8.009], [1.844, 9.401, 10.691], [0.477, 1.61, 8.152], [4.698, 9.013, 7.557], [1.615, 8.083, 7.344], [6.94, 8.069, 12.32], [8.033, 3.585, 10.972], [4.222, 6.594, 6.838], [1.002, 1.075, 11.784], [7.808, 2.263, 16.198], [10.227, 4.294, 7.494], [6.672, 10.283, 8.872], [3.369, 9.411, 11.235], [10.455, 4.304, 11.681], [5.058, 1.201, 6.492], [6.035, 5.693, 11.863], [3.952, 9.093, 6.094], [10.003, 10.397, 9.984], [4.401, 7.62, 5.557], [2.312, 8.982, 6.135], [0.42, 6.954, 7.272], [3.706, 5.794, 13.08], [8.428, 6.353, 7.77], [4.248, 3.108, 9.902], [5.656, 6.439, 7.58], [10.34, 5.867, 9.577], [4.059, 3.789, 8.433], [2.589, 1.563, 11.854], [3.214, 1.938, 10.395], [7.188, 3.23, 9.658], [4.502, 2.638, 6.041], [7.608, 0.792, 7.973], [0.862, 3.185, 7.969], [8.03, 2.126, 8.844], [7.098, 6.787, 11.388], [1.02, 6.072, 16.912], [0.839, 4.932, 10.445], [9.959, 5.845, 8.011], [2.048, 3.235, 6.869], [8.57, 6.138, 11.598], [10.395, 0.1, 8.406], [6.878, 7.063, 9.803], [1.39, 3.783, 9.396], [3.802, 5.15, 6.237], [4.436, 9.744, 10.107], [3.42, 0.16, 12.326], [8.996, 0.065, 7.544], [0.953, 6.99, 19.341], [4.804, 4.799, 12.382], [0.916, 9.347, 8.145], [0.483, 10.124, 11.228], [5.767, 2.545, 10.015], [1.591, 7.423, 13.12], [6.688, 1.162, 6.657], [10.313, 7.787, 14.872], [2.917, 7.122, 7.753], [6.962, 4.955, 15.637], [4.073, 10.962, 21.333], [3.212, 10.11, 16.783], [7.409, 2.482, 20.609], [7.172, 0.969, 25.263], [7.488, 8.961, 17.057], [10.036, 3.26, 20.017], [9.102, 6.746, 23.623], [4.312, 2.434, 18.374], [8.54, 1.352, 18.359], [10.366, 4.705, 22.882], [7.853, 9.932, 13.735], [7.0, 3.218, 14.496], [4.976, 4.206, 19.318], [4.34, 3.22, 21.032], [3.266, 3.369, 16.735], [5.91, 7.085, 20.793], [0.622, 3.109, 21.877], [5.7, 6.546, 24.133], [10.461, 1.835, 16.599], [6.076, 3.008, 22.212], [4.434, 5.033, 17.56], [4.013, 10.137, 24.091], [7.416, 10.818, 20.421], [10.677, 6.607, 22.296], [8.039, 8.324, 22.917], [9.578, 5.754, 20.554], [5.888, 0.562, 19.175], [6.375, 1.277, 13.87], [7.084, 5.547, 25.107], [5.143, 2.474, 15.977], [0.804, 8.247, 23.387], [5.932, 10.588, 24.073], [2.715, 7.537, 20.304], [9.574, 8.235, 21.399], [7.846, 3.412, 23.174], [6.812, 6.681, 22.45], [6.21, 10.519, 16.571], [4.236, 7.924, 21.852], [2.424, 3.209, 23.008], [6.403, 4.79, 20.774], [3.176, 1.281, 22.836], [6.498, 8.616, 24.243], [9.311, 4.923, 18.054], [9.155, 7.529, 19.429], [2.787, 4.99, 15.614], [6.818, 1.001, 22.456], [5.058, 4.833, 23.11], [10.512, 4.289, 14.997], [3.946, 7.277, 24.635], [3.336, 4.739, 22.093], [6.714, 3.72, 18.384], [10.51, 1.342, 19.258], [8.981, 10.003, 23.534], [10.325, 1.537, 22.978], [8.024, 9.249, 18.989], [9.337, 3.133, 25.212], [3.733, 8.583, 19.085], [2.273, 6.372, 22.601], [4.893, 2.023, 23.66], [8.133, 4.311, 19.749], [8.684, 1.692, 13.836], [8.614, 1.662, 24.094], [2.523, 1.979, 15.535], [10.69, 9.988, 22.264], [8.739, 4.788, 24.308], [1.485, 1.542, 20.715], [6.88, 8.97, 21.304], [2.842, 7.3, 16.06], [2.896, 8.405, 23.391], [1.891, 10.336, 23.139], [6.257, 1.847, 17.605], [0.666, 4.937, 18.925], [3.431, 10.79, 19.304], [8.361, 4.335, 13.455], [4.141, 5.89, 20.29], [9.258, 7.683, 17.391], [1.104, 10.362, 18.473], [9.015, 10.205, 16.319], [1.786, 3.514, 18.082], [2.182, 6.084, 16.173], [7.666, 0.772, 13.781], [2.527, 2.654, 12.98], [7.443, 7.694, 15.054], [0.606, 2.374, 14.38], [5.99, 7.654, 17.298], [5.17, 6.411, 15.844], [1.724, 9.006, 21.049], [1.416, 9.742, 14.548], [4.348, 0.371, 15.055], [1.223, 8.916, 16.72], [9.524, 10.836, 20.626], [9.228, 5.852, 15.843], [1.684, 4.58, 20.744], [5.324, 8.882, 14.281], [7.406, 6.616, 19.474]]}, "run_times": ["melt and quench of 2 cells with the learned potential PET-MAD, 64 runs (167 atoms): 2,367 to 5,486 s each on 4 vCPUs (AMD EPYC, Intel Xeon).", "r²SCAN relaxation, 128 runs (167 atoms): 151 to 1,305 s each on 16 vCPUs (AMD EPYC, Intel Xeon).", "HSE06 single point, 4 runs (167 atoms): 779 to 1,494 s each on 16 vCPUs (AMD EPYC, Intel Xeon)."]}